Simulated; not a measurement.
{"formula": "ZnIn2SnO6", "space_group": "R3", "property": "surface energy and band edges", "of": {"face": "(1 0 -1 7)", "terminations": ["O, with ZnO at 0.56 Å and InSnO at 1.36 Å beneath it as cut", "O, with InO at 0.49 Å and O at 1.25 Å beneath it as cut"]}, "method": {"name": "r²SCAN on a slab", "program": "dft"}, "notes": ["The cut isn't flat, but goes round some atoms.", "The cut breaks 10.9 In–O (2.12 to 2.26 Å), 9.3 Zn–O (2.03 to 2.31 Å) and 1.6 Sn–O (2.13 Å) bonds per nm², for the two new faces together.", "The slab's two sides differ, so its energy and stress are their means, and any pair of numbers is in the order of the terminations.", "The slab is bare and stoichiometric. A learned potential (PET-OMat) chose its cut.", "The values leave out spin–orbit coupling.", "The remaining notes are on the crystal's structure and ground state.", "The gap of an oxide of Zn, Cd, In or tetravalent Sn in r²SCAN is often half the real one."], "caution": "Some of these results are doubtful; see the notes after them.", "values": {"mean_surface_energy_J_per_m2": null, "ionisation_energy_eV": null, "electron_affinity_eV": null}, "structure": {"cell": {"a": 5.398, "c": 14.326}, "sites": [["Zn", "3a", 0, 0, 0], ["In", "3a", 0, 0, 0.2199], ["In", "3a", 0, 0, 0.7235], ["Sn", "3a", 0, 0, 0.5121], ["O", "9b", 0.012, 0.7118, 0.6112], ["O", "9b", 0.0198, 0.3137, 0.1135]], "relaxed_in": "r²SCAN", "starting_structure": "a calculated one from the Alexandria database", "slab": {"atoms": 90, "thickness_A": 16.9, "surface_cell": {"a": 5.4, "b": 12.21, "gamma": 102.8}}}, "ground_state": {"method": "r²SCAN", "program": "dft", "energy_above_hull_meV_per_atom": 40, "magnetic_order": "none"}, "notes_on_the_results": {"notes": ["As cut, the slab has an electric field inside, from a polar cut or from charge that passes between its sides, and it wasn't relaxed. Another termination of this face needn't have one. Such a field tilts a slab's levels, and makes its energy depend on its thickness. So its figures are unreliable, and none is given as a value."], "on_the_method": {"known_error": "None applies, since it gives no value."}}, "run_times": {"this_property": ["The learned potential PET-OMat, first guess at the structure, which DFT may not use (10 atoms): 8 s on 4 vCPUs (AMD EPYC).", "The learned potential PET-OMat, screening and relaxations of candidate slabs, 6 runs (at most 128 atoms): from 1.8 min (1 face) to 5.2 min (14 faces) on 16 vCPUs, summing to 17 min.", "r²SCAN single point, 15 runs: from 13 s (50 atoms, 16 k-points, cell with vacuum) to 4.8 min (90 atoms, 55 k-points, cell with vacuum) on 16 vCPUs (AMD EPYC), summing to 17 min.", "r²SCAN single point, 5 runs: from 12 s (10 atoms, 96 k-points) to 38 s (40 atoms, 6 k-points, cell with vacuum) on 4 vCPUs (AMD EPYC), summing to 89 s.", "r²SCAN single point, 3 runs (10 atoms): from 9 s (112 k-points) to 78 s (1,694 k-points) on 4 vCPUs (AMD EPYC), summing to 96 s.", "r²SCAN relaxation in a fixed cell, 2 runs (9 k-points, cell with vacuum): 22 s (40 atoms, 5 steps) and 39 s (60 atoms, 6 steps) on 16 vCPUs (AMD EPYC).", "r²SCAN single point with band energies (60 atoms, 12 k-points, bands at 29 k-points, cell with vacuum): 71 s on 16 vCPUs (AMD EPYC).", "r²SCAN single point with band energies, 2 runs (10 atoms, bands at 1 k-point): 6 s (4×4×4 k-mesh) and 7 s (98 k-points) on 4 vCPUs (AMD EPYC).", "HSE06 single point with band energies (10 atoms, 98 k-points, bands at 2 k-points): 14 s on 16 vCPUs (AMD EPYC).", "HSE06 single point (40 atoms, 6 k-points, cell with vacuum): 59 s on 16 vCPUs (AMD EPYC).", "Together these used 10 vCPU-hours.", "These runs were for 6 cuts of its faces together."]}}